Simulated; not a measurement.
{"formula": "Ba2HfTe2S2", "space_group": "I4/mmm", "property": "electronic permittivity and Born charges", "method": {"name": "HSE06 perturbation theory, with the ions held, on the structure from r²SCAN+rVV10", "program": "dft", "known_error": "In our tests of HSE06 on 19 crystals without moments, the electronic permittivity was typically 2% from the measured one, and at worst 35% too low."}, "notes": ["The indices and the reflectance, at normal incidence, hold well below the gap and above the vibrations, and the polarisability is by Clausius and Mossotti's relation. A single permittivity is a mean over directions, and the single index and the reflectance follow from the mean electronic permittivity. The principal indices are listed lowest first, and the birefringence is their spread.", "Tensors have x along a and y in the plane of a and b, and a Born tensor is that of the atom at its site's listed position, with a row for each direction of the field.", "The structure's stability wasn't tested in HSE06.", "The remaining notes are on the crystal's structure and ground state.", "The ground state's two gaps alone don't show whether spin–orbit coupling has inverted the bands.", "With spin–orbit coupling a gap in r²SCAN+rVV10 is usually too narrow, unless the bands are inverted, so it needn't be nearer the real one than the gap without."], "caution": "Some of these results are doubtful; see the notes after them.", "structure": {"cell": {"a": 4.995, "c": 17.385}, "sites": [["Ba", "4e", 0, 0, 0.3689], ["Hf", "2a", 0, 0, 0], ["Te", "4e", 0, 0, 0.1674], ["S", "4c", 0, 0.5, 0]], "relaxed_in": "r²SCAN+rVV10", "starting_structure": "a guess, made by putting other elements into another crystal's structure, and relaxing or resizing it with learned potentials"}, "values": {"electronic_permittivity": 7.32, "refractive_index": 2.71, "principal_refractive_indices": [2.693, 2.693, 2.731], "birefringence": 0.038, "reflectance_below_the_gap": 0.212, "electronic_polarisability_Å3_per_formula_unit": 35.1, "electronic_permittivity_tensor": [[7.25, 0, 0], [0, 7.25, 0], [0, 0, 7.46]], "born_charges_e": [{"site": "Ba", "mean": 2.67, "tensor": [[2.69, 0, 0], [0, 2.69, 0], [0, 0, 2.64]]}, {"site": "Hf", "mean": 6.82, "tensor": [[7.47, 0, 0], [0, 7.47, 0], [0, 0, 5.52]]}, {"site": "Te", "mean": -2.73, "tensor": [[-2.28, 0, 0], [0, -2.28, 0], [0, 0, -3.63]]}, {"site": "S", "mean": -3.35, "tensor": [[-2.02, 0, 0], [0, -6.27, 0], [0, 0, -1.77]]}]}, "ground_state": {"method": "r²SCAN+rVV10", "program": "dft", "energy_above_hull_meV_per_atom": 0, "magnetic_order": "none"}, "notes_on_the_results": {"notes": ["Those differ slightly, which adds to the error of any difference between the runs, and can by itself fail a check.", "The field's first k-mesh was too coarse, so HSE06's response is from a finer one.", "Where the gap without exact exchange is narrow or closed, as it is here, HSE06's electronic permittivity can be far off.", "Spin–orbit coupling may invert the bands, and these values, which leave it out, could then be far off.", "The remaining notes are on the crystal's structure and ground state.", "In r²SCAN+rVV10, a gap as narrow as this crystal's is often half the real one, or less."]}, "run_times": {"this_property": ["HSE06 single point (7 atoms, 36 k-points): 11 s on 16 vCPUs (AMD EPYC).", "HSE06 DFPT permittivity and Born charges with their ground state (7 atoms, 36 k-points): 8.7 min on 16 vCPUs (AMD EPYC).", "HSE06 DFPT permittivity and Born charges with their ground state (7 atoms, 147 k-points, further k-points of its own for the field's response): 90 s on 32 vCPUs (AMD EPYC).", "Together these used 3.2 vCPU-hours."]}}